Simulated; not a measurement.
{"formula": "TiPtAl", "space_group": "P-62c", "property": "optical response and colour of a metal", "method": {"name": "r²SCAN", "program": "dft", "known_error": "In our tests on 21 metals, its reflectance near 633 nm missed the measured one by 4 percentage points in the median, but by 19 to 28 in copper, TiN and AuAl₂, and in an earlier test by 38 in VN."}, "notes": ["The spectrum is that of independent particles, without local fields or spin–orbit coupling. The free electrons' damping isn't calculated, but taken as 0.1 eV. The transitions between bands are smeared by 0.1 eV, and their lifetimes, which would smooth peaks and dips, are left out.", "A reflectance is a flat surface's at normal incidence, and the colour is that of its mirror reflection in daylight. They and ε are means over polarisations. The film is free-standing and has that mean ε, and the sunlight is AM1.5G. The sphere is far smaller than the wavelength, and a value for a range is a mean over photon energy. The dip is the lowest clear local minimum from 390 to 750 nm, and its place is only rough.", "The lowest plasmon is taken as the first energy at which ε₁ rises through zero with an ε₂ under 2, or under 5 if that zero is sharp. The strongest peak of energy loss can lie far higher. Over 8 eV ε₁ often grazes zero, so the plasmon can be many eV wide, and another zero could have counted. Its energy hasn't been tested against measurement."], "values": {"unscreened_plasma_energy_of_free_electrons_eV": 1.46, "least_unscreened_plasma_energy_over_polarisations_eV": 1.06, "polarisation_of_plasmon_and_onset": "along c", "lowest_plasmon_eV": 15.92, "interband_onset_eV": null, "reflectance_percent": {"450 nm": 58, "550 nm": 54, "633 nm": 60, "650 nm": 60}, "permittivity_at_633_nm": {"ε1": -1.0, "ε2": 28}, "dip_in_reflectance": {"wavelength_nm": 530, "reflectance_percent": 54}, "interband_ε2": {"0.5 eV": 27, "0.75 eV": 40, "1 eV": 40, "1.25 eV": 38, "1.5 eV": 37, "2 eV": 27, "3 eV": 13, "5 eV": 11}, "plasmonic_quality_−ε1/ε2_at_633_nm": 0.04, "colour_CIELAB": {"L*": 79, "a*": 4, "b*": -1, "C*": 4}, "sunlight_absorbed_by_an_opaque_piece_percent": 42, "daylight_through_a_10_nm_film_percent": 20, "width_of_hyperbolic_range_eV": 0.0, "absorption_of_a_small_sphere_in_water_um2_per_um3": {"400 to 700 nm": 14, "700 to 1350 nm": 3.2}, "mean_interband_ε2_from_800_to_2500_nm": 38}, "structure": {"cell": {"a": 6.954, "c": 6.81}, "sites": [["Ti", "6h", 0.0254, 0.4125, 0.25], ["Pt", "2b", 0, 0, 0.25], ["Pt", "4f", "1/3", "2/3", 0.5346], ["Al", "6g", 0.7314, 0, 0]], "relaxed_in": "r²SCAN", "starting_structure": "a guess, made by putting other elements into another crystal's structure, and relaxing or resizing it with learned potentials"}, "ground_state": {"method": "r²SCAN", "program": "dft", "energy_above_hull_meV_per_atom": 0, "magnetic_order": "none"}, "notes_on_the_results": {"notes": ["The free electrons' plasma energy is 1.46 eV (1.1 across c and 2.0 along c). The plasmon is given for light polarised along c, where the crystal conducts best. That polarisation's ε₁ first rises through zero at 0.16 eV, but with an ε₂ of 153 that is too damped to count as a plasmon. The lowest zero that is sharp, or has little loss, is the plasmon at 15.92 eV.", "Up to 8 eV, the mean ε₂ of the transitions between bands has a local peak of 40 at 0.9 eV. For light polarised along c, the ε₂ of the transitions between bands is already over 1 at 0.3 eV, the lowest energy that is looked at, so no onset is given. A clear window, in which it stays under 1 just above the plasmon, is looked for only where the plasmon lies under 5 eV.", "At 633 nm, by axis, ε is −4.8 + 30i across c and 6.6 + 24i along c. Depending on the polarisation, it reflects 63% across c and 53% along c, a contrast of 9 points by the unrounded values.", "The absorption of a small sphere of it in water has no strong, clear peak between 0.5 and 5 eV, but rises to 42 μm² per μm³ by 5 eV. The sphere's plasmon needs ε₁ near −3.5 and a small ε₂.", "From 3.33 eV to 4.55 eV, ε₁ is negative for one polarisation and positive for another, and that is the widest of several such stretches. But to count as hyperbolic it has to be larger in size than ε₂ in both, and no such range is 0.05 eV wide. Within that stretch it comes nearest at 4.36 eV, where ε is 2.7 + 9.4i across c and −2.5 + 9.9i along c."]}, "run_times": {"this_property": ["r²SCAN single point with independent-particle optics (18 atoms, 7×7×7 k-mesh, 246 bands, k·p interpolation between the k-points): 4.1 min on 4 vCPUs (Intel Xeon)."]}}